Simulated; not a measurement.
{"formula": "BaTi2F11", "space_group": "Ima2", "property": "a calculation that gave no result", "of": {"calculation": "the spins' linear response", "settings": {"transition": "Curie", "functional": "r2SCAN"}}, "method": {"name": "the spins' linear response, for the crystal as relaxed in r²SCAN", "program": "dft"}, "notes": ["The remaining notes are on the crystal's structure and ground state.", "Where the moments lie on non-metals, the gap in r²SCAN can be far narrower than a hybrid functional's.", "r²SCAN can choose the wrong magnetic order, or give one to a crystal that really has none."], "caution": "The crystal's structure or ground state is in some doubt; see the notes after the results.", "structure": {"cell": {"a": 11.395, "b": 7.898, "c": 10.903}, "sites": [["Ba", "4a", 0, 0, 0], ["Ti", "4b", 0.25, 0.1777, 0.2811], ["Ti", "4b", 0.25, 0.6988, 0.2274], ["F", "4b", 0.25, 0.0557, 0.7336], ["F", "4b", 0.25, 0.5471, 0.0748], ["F", "4b", 0.25, 0.5482, 0.8175], ["F", "8c", 0.1368, 0.1653, 0.1614], ["F", "8c", 0.1373, 0.2421, 0.8878], ["F", "8c", 0.1363, 0.6698, 0.346], ["F", "8c", 0.1363, 0.6926, 0.6374]], "relaxed_in": "r²SCAN", "starting_structure": "a calculated one from the Alexandria database"}, "ground_state": {"method": "r²SCAN", "program": "dft", "energy_above_hull_meV_per_atom": 84, "magnetic_order": "ferromagnetic", "kind_of_order_is_decided_in_this_method": false}, "notes_on_the_results": {"notes": ["The calculation in r²SCAN gave no ordering temperature. The response couldn't be completed, as happens where a moment dies on the finer mesh or the state is unstable, so there are no values.", "The remaining notes are on the crystal's structure and ground state.", "The magnetic order is undecided, since the lowest states are too close to rank with confidence."]}, "run_times": {"this_calculation": ["r²SCAN single point with exchange couplings, stopped by an error (28 atoms, 45 k-points, spin-polarised): 5.9 min on 16 vCPUs (AMD EPYC)."]}}